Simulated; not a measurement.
{"material": "ScGa₂ on diamond(110)", "family": "contacts to diamond", "design": {"semiconductor": "diamond", "face": "(110)", "contact": "ScGa2", "termination": null}, "name": "ScGa₂ on diamond(110)", "semiconductor": "diamond", "semiconductor_face": "(110)", "contact": "ScGa2", "contact_structure": "relaxed from COD 1523235", "contact_space_group": "Imma", "spin": "none, so any magnetic order is left out", "terminating_element": null, "segregated_element": null, "method": "Periodic cells of alternating semiconductor and contact, each with two interfaces and its own orientation of the contact, which takes the strain. The learned potential PET-MAD chose each cell's endings and arrangement. Our DFT code then relaxed all but the semiconductor's middle in r²SCAN (PAW, 480 eV). A barrier joins r²SCAN's Fermi level to the bulk's HSE06 band edges through the electrostatic potential in that middle, with spin–orbit coupling in the valence edge. It and the interface energy are means of the cell's two interfaces. The interface energy is against the bulk semiconductor and the strained contact, whose strain energy is the learned potential's, at the chemical potentials given, which are in the middle of any range that is left free, and against the pure element for any added atoms. That with no reservoir has each cell at the potentials that favour it least, of those that the two crystals allow. A relaxation has settled once its forces are under 0.12 eV/Å and the next step promises under 0.03 eV, or once they are under 0.35 eV/Å and two steps have gained under 0.03 eV.", "check_against_measurements": {"summary": "This method failed its comparison with measurements on such contacts. Against published hole barriers of 38 contacts on bare or terminated diamond, it was 0.62 eV off (root mean square), and 0.31 eV too high on average. The difference between two contacts or terminations was 0.66 eV off, which ties with the 0.67 eV of predicting none. Compounds and interface energies are unchecked. That comparison came before terminated faces were made to keep their order, and a rerun of most of those cases was no better. The calculated gap is 5.30 eV, against a measured 5.47 (as quoted by Baumann and Nemanich, Journal of Applied Physics 83, 2072, 1998). So these values are this method's, and aren't known to be a real contact's.", "properties": {}}, "notes": ["every interface is clean and at 0 K; the search lets the outer 3 to 4 Å of each crystal mix, which for a reactive metal can take up most or all of the contact, as that may be only 11 Å thick", "the search is short and can miss the lowest arrangement, and the barriers have no image lowering or band bending", "the k-mesh is shifted to leave out the zone's centre, so states at a band's very edge aren't sampled; a negative barrier means that the Fermi level lies in the band, and its size is rough", "VASP supplied the band edges' small steps from the k-mesh to the true extrema, and the spin–orbit shift"], "electron_barrier_eV": 4.04, "hole_barrier_eV": 1.26, "hse06_band_gap_eV": 5.3, "interface_energy_J_per_m2": 3.57, "interface_energy_with_no_reservoir_J_per_m2": 3.93, "values_are": "means over the cells", "cells_without_a_result": 0, "barrier_standard_error_eV": 0.1, "barrier_standard_error_is": "from the 0.14 eV by which such a contact's cells usually scatter", "chemical_potentials_against_the_elements_eV": {"C": 0.0, "Sc": -0.96, "Ga": -0.48}, "cells": [{"contact_face": "(001)", "contact_strains_percent": [6.7, -6.5], "area_angstrom2": 26.9, "formula": "C78Ga14Sc8", "electron_barrier_eV": 3.96, "hole_barrier_eV": 1.33, "interface_energy_J_per_m2": 3.49, "k_mesh": [6, 4, 1], "largest_force_eV_per_angstrom": 0.31, "relaxation_settled": true, "thickest_mixed_layer_angstrom": 0.0, "contact_atoms": 22, "contact_atoms_over_3.6_angstrom_from_the_semiconductors": 14, "structure_from_the_learned_potential": {"lattice_angstrom": [[2.518, 3.561, 0.0], [-5.035, 3.561, 0.0], [1.25, -1.768, 30.987]], "species": ["Ga", "Ga", "Ga", "Ga", "Sc", "Sc", "Ga", "C", "C", "C", "C", "C", "C", "C", "C", "C", "C", "C", "C", "C", "C", "C", "C", "C", "C", "C", "C", "C", "C", "C", "C", "C", "C", "C", "C", "C", "C", "C", "C", "C", "C", "C", "C", "C", "C", "C", "C", "C", "C", "C", "C", "C", "C", "C", "C", "C", "C", "C", "C", "C", "C", "C", "C", "C", "C", "C", "C", "C", "C", "C", "C", "C", "C", "C", "C", "C", "C", "C", "C", "C", "C", "C", "C", "C", "C", "Ga", "Sc", "Sc", "Ga", "Ga", "Ga", "Ga", "Sc", "Sc", "Ga", "Ga", "Ga", "Ga", "Sc", "Sc"], "cartesian_positions_angstrom": [[-1.05, 3.127, -12.952], [-3.859, 5.169, -12.912], [0.358, 4.778, -11.744], [-2.513, 6.877, -11.535], [-2.377, 4.313, -10.508], [0.096, 2.08, -9.903], [-2.63, 1.903, -9.483], [-3.777, 4.434, -8.241], [1.245, 4.408, -8.181], [-2.525, 3.595, -8.194], [-1.243, 4.396, -8.17], [0.0, 0.104, -8.147], [0.002, 3.518, -8.142], [-2.513, 6.233, -6.975], [-1.263, 5.349, -6.937], [1.269, 1.804, -6.935], [-2.518, 2.669, -6.93], [-1.258, 1.792, -6.903], [0.005, 2.656, -6.907], [-3.765, 4.457, -5.676], [0.007, 0.009, -5.67], [-2.516, 3.564, -5.666], [-1.262, 4.457, -5.666], [1.26, 4.452, -5.66], [-0.0, 3.559, -5.649], [-2.521, 2.673, -4.408], [1.258, 1.785, -4.407], [-2.515, 6.232, -4.411], [-1.259, 5.34, -4.405], [-1.264, 1.78, -4.397], [-0.004, 2.671, -4.399], [-2.518, 3.561, -3.147], [-1.259, 4.451, -3.147], [-2.518, 7.121, -3.147], [-3.777, 4.451, -3.147], [0.0, 3.561, -3.147], [-1.259, 0.89, -3.147], [-1.259, 5.341, -1.888], [-2.518, 2.67, -1.888], [-3.777, 5.341, -1.888], [-2.518, 6.231, -1.888], [-1.259, 1.78, -1.888], [0.0, 2.67, -1.888], [-2.518, 3.561, -0.629], [-1.259, 4.451, -0.629], [-2.518, 7.121, -0.629], [-3.777, 4.451, -0.629], [0.0, 3.561, -0.629], [1.259, 4.451, -0.629], [-1.259, 5.341, 0.629], [-2.518, 2.67, 0.629], [-3.777, 5.341, 0.629], [-2.518, 6.231, 0.629], [-1.259, 1.78, 0.629], [0.0, 2.67, 0.629], [-2.518, 3.561, 1.888], [-1.259, 4.451, 1.888], [-2.518, 7.121, 1.888], [-3.777, 4.451, 1.888], [0.0, 3.561, 1.888], [1.259, 4.451, 1.888], [-1.259, 5.341, 3.147], [-2.518, 2.67, 3.147], [-3.777, 5.341, 3.147], [-2.518, 6.231, 3.147], [-1.259, 1.78, 3.147], [0.0, 2.67, 3.147], [-2.515, 7.121, 4.388], [1.252, 4.454, 4.404], [-3.778, 4.454, 4.406], [-0.007, 3.565, 4.403], [-2.519, 3.572, 4.419], [-1.256, 4.456, 4.413], [1.253, 1.788, 5.644], [-2.52, 6.213, 5.648], [-0.001, 2.669, 5.666], [-1.27, 1.792, 5.673], [-1.256, 5.358, 5.675], [-2.524, 2.664, 5.71], [-2.522, 7.075, 6.884], [-2.52, 3.658, 6.879], [1.276, 4.401, 6.909], [-3.794, 4.401, 6.917], [-0.006, 3.598, 6.93], [-1.263, 4.431, 6.982], [-0.113, 1.908, 8.226], [-2.421, 5.648, 8.644], [0.138, 4.316, 9.259], [-2.524, 3.324, 10.285], [0.35, 1.24, 10.496], [-1.351, 5.177, 11.659], [1.467, 3.144, 11.705], [-1.177, 2.367, 12.697], [-3.681, 4.156, 13.214], [-1.003, 4.929, 14.206], [1.177, 3.388, 14.221], [-0.082, 1.608, 15.516], [-2.263, 3.15, 15.53], [-2.424, 5.935, 16.524], [0.082, 4.148, 17.037]]}, "structure_relaxed_in_r2scan": {"lattice_angstrom": [[2.518, 3.561, 0.0], [-5.035, 3.561, 0.0], [1.257, -1.778, 31.002]], "species": ["Ga", "Ga", "Ga", "Ga", "Sc", "Sc", "Ga", "C", "C", "C", "C", "C", "C", "C", "C", "C", "C", "C", "C", "C", "C", "C", "C", "C", "C", "C", "C", "C", "C", "C", "C", "C", "C", "C", "C", "C", "C", "C", "C", "C", "C", "C", "C", "C", "C", "C", "C", "C", "C", "C", "C", "C", "C", "C", "C", "C", "C", "C", "C", "C", "C", "C", "C", "C", "C", "C", "C", "C", "C", "C", "C", "C", "C", "C", "C", "C", "C", "C", "C", "C", "C", "C", "C", "C", "C", "Ga", "Sc", "Sc", "Ga", "Ga", "Ga", "Ga", "Sc", "Sc", "Ga", "Ga", "Ga", "Ga", "Sc", "Sc"], "cartesian_positions_angstrom": [[-1.097, 3.256, -12.943], [-3.746, 5.146, -12.898], [0.302, 4.926, -11.73], [-2.519, 6.925, -11.566], [-2.38, 4.368, -10.423], [0.118, 2.189, -9.967], [-2.592, 1.932, -9.437], [-3.78, 4.441, -8.231], [1.247, 4.41, -8.171], [-2.525, 3.594, -8.183], [-1.236, 4.397, -8.163], [0.002, 0.125, -8.092], [0.004, 3.515, -8.134], [-2.522, 6.224, -6.968], [-1.264, 5.351, -6.944], [1.26, 1.797, -6.947], [-2.514, 2.672, -6.927], [-1.258, 1.791, -6.906], [-0.001, 2.658, -6.907], [-3.77, 4.458, -5.679], [0.005, 0.014, -5.664], [-2.521, 3.564, -5.666], [-1.264, 4.456, -5.674], [1.26, 4.452, -5.662], [-0.0, 3.564, -5.656], [-2.519, 2.67, -4.407], [1.255, 1.784, -4.407], [-2.516, 6.226, -4.411], [-1.257, 5.339, -4.41], [-1.257, 1.784, -4.398], [-0.002, 2.676, -4.408], [-2.518, 3.561, -3.147], [-1.259, 4.451, -3.147], [-2.518, 7.121, -3.147], [-3.777, 4.451, -3.147], [0.0, 3.561, -3.147], [-1.259, 0.89, -3.147], [-1.259, 5.341, -1.888], [-2.518, 2.67, -1.888], [-3.777, 5.341, -1.888], [-2.518, 6.231, -1.888], [-1.259, 1.78, -1.888], [0.0, 2.67, -1.888], [-2.518, 3.561, -0.629], [-1.259, 4.451, -0.629], [-2.518, 7.121, -0.629], [-3.777, 4.451, -0.629], [0.0, 3.561, -0.629], [1.259, 4.451, -0.629], [-1.259, 5.341, 0.629], [-2.518, 2.67, 0.629], [-3.777, 5.341, 0.629], [-2.518, 6.231, 0.629], [-1.259, 1.78, 0.629], [0.0, 2.67, 0.629], [-2.518, 3.561, 1.888], [-1.259, 4.451, 1.888], [-2.518, 7.121, 1.888], [-3.777, 4.451, 1.888], [0.0, 3.561, 1.888], [1.259, 4.451, 1.888], [-1.259, 5.341, 3.147], [-2.518, 2.67, 3.147], [-3.777, 5.341, 3.147], [-2.518, 6.231, 3.147], [-1.259, 1.78, 3.147], [0.0, 2.67, 3.147], [-2.518, 7.119, 4.395], [1.256, 4.448, 4.409], [-3.78, 4.448, 4.407], [-0.003, 3.562, 4.409], [-2.52, 3.568, 4.411], [-1.257, 4.448, 4.419], [1.262, 1.796, 5.647], [-2.514, 6.219, 5.648], [-0.002, 2.67, 5.67], [-1.262, 1.784, 5.677], [-1.258, 5.356, 5.681], [-2.518, 2.657, 5.716], [-2.511, 7.078, 6.873], [-2.517, 3.689, 6.834], [1.281, 4.398, 6.901], [-3.789, 4.416, 6.912], [-0.01, 3.599, 6.921], [-1.264, 4.446, 6.969], [-0.076, 1.936, 8.176], [-2.401, 5.754, 8.708], [0.136, 4.372, 9.16], [-2.521, 3.367, 10.305], [0.3, 1.367, 10.469], [-1.23, 5.148, 11.637], [1.418, 3.259, 11.682], [-1.147, 2.434, 12.847], [-3.653, 4.196, 13.061], [-1.052, 5.042, 14.22], [1.301, 3.379, 14.227], [0.042, 1.599, 15.515], [-2.31, 3.262, 15.522], [-2.394, 5.976, 16.68], [0.112, 4.215, 16.895]]}}, {"contact_face": "(101)", "contact_strains_percent": [-1.6, -6.5], "area_angstrom2": 53.8, "formula": "C144Ga26Sc16", "electron_barrier_eV": 4.11, "hole_barrier_eV": 1.18, "interface_energy_J_per_m2": 3.65, "rough_electron_barriers_at_the_semiconductors_upper_and_lower_faces_from_the_field_in_its_middle_eV": [4.19, 4.04], "k_mesh": [4, 4, 1], "largest_force_eV_per_angstrom": 0.322, "relaxation_settled": true, "thickest_mixed_layer_angstrom": 0.0, "contact_atoms": 42, "contact_atoms_over_3.6_angstrom_from_the_semiconductors": 26, "structure_from_the_learned_potential": {"lattice_angstrom": [[5.035, 3.561, 0.0], [-5.035, 7.121, 0.0], [0.443, -4.202, 29.354]], "species": ["Ga", "Ga", "Ga", "Ga", "Sc", "Sc", "Sc", "Sc", "Ga", "Ga", "C", "C", "C", "C", "C", "C", "C", "C", "C", "C", "C", "C", "C", "C", "C", "C", "C", "C", "C", "C", "C", "C", "C", "C", "C", "C", "C", "C", "C", "C", "C", "C", "C", "C", "C", "C", "C", "C", "C", "C", "C", "C", "C", "C", "C", "C", "C", "C", "C", "C", "C", "C", "C", "C", "C", "C", "C", "C", "C", "C", "C", "C", "C", "C", "C", "C", "C", "C", "C", "C", "C", "C", "C", "C", "C", "C", "C", "C", "C", "C", "C", "C", "C", "C", "C", "C", "C", "C", "C", "C", "C", "C", "C", "C", "C", "C", "C", "C", "C", "C", "C", "C", "C", "C", "C", "C", "C", "C", "C", "C", "C", "C", "C", "C", "C", "C", "C", "C", "C", "C", "C", "C", "C", "C", "C", "C", "C", "C", "C", "C", "C", "C", "C", "C", "C", "C", "C", "C", "C", "C", "C", "C", "C", "C", "Ga", "Sc", "Sc", "Sc", "Sc", "Ga", "Ga", "Ga", "Ga", "Ga", "Ga", "Ga", "Sc", "Sc", "Sc", "Sc", "Ga", "Ga", "Ga", "Ga", "Ga", "Ga", "Ga", "Ga", "Sc", "Sc", "Sc", "Sc", "Ga", "Ga", "Ga", "Ga"], "cartesian_positions_angstrom": [[-1.617, 7.09, -10.54], [0.653, 3.456, -10.534], [0.728, 8.722, -10.399], [-1.314, 1.894, -10.174], [3.443, 2.853, -9.172], [1.198, 6.096, -9.075], [-1.983, 4.666, -8.799], [-3.867, 7.392, -8.647], [-1.037, 7.423, -8.228], [1.019, 3.667, -8.18], [2.515, 6.223, -7.0], [-0.006, 9.804, -6.992], [-3.763, 5.408, -6.95], [-1.258, 8.963, -6.941], [-2.496, 6.196, -6.921], [2.476, 2.622, -6.915], [1.245, 5.378, -6.916], [-0.001, 2.57, -6.909], [-0.027, 6.198, -6.879], [1.253, 1.721, -6.876], [-1.256, 5.324, -6.85], [-1.282, 1.875, -6.856], [1.249, 8.02, -5.706], [-2.536, 3.58, -5.688], [3.76, 4.44, -5.7], [-0.02, 0.006, -5.685], [2.506, 3.57, -5.679], [-0.004, 7.148, -5.664], [-1.27, 4.426, -5.65], [-1.266, 8.019, -5.661], [-2.52, 7.145, -5.658], [1.241, 4.441, -5.666], [-3.794, 7.983, -5.644], [-0.018, 3.552, -5.642], [2.506, 6.241, -4.421], [-3.775, 5.355, -4.412], [-0.008, 9.796, -4.418], [2.52, 2.673, -4.405], [-2.513, 6.236, -4.411], [-1.276, 1.79, -4.404], [-1.258, 8.908, -4.408], [-1.263, 5.339, -4.39], [0.004, 6.231, -4.405], [-0.005, 2.659, -4.393], [1.261, 5.34, -4.409], [1.263, 1.777, -4.388], [-2.518, 7.121, -3.147], [1.259, 8.011, -3.147], [2.518, 3.561, -3.147], [-3.777, 8.011, -3.147], [0.0, 3.561, -3.147], [3.777, 4.451, -3.147], [0.0, 7.121, -3.147], [-1.259, 4.451, -3.147], [0.0, 0.0, -3.147], [-1.259, 8.011, -3.147], [-2.518, 3.561, -3.147], [1.259, 4.451, -3.147], [-1.259, 8.902, -1.888], [-2.518, 6.231, -1.888], [3.777, 5.341, -1.888], [2.518, 2.67, -1.888], [1.259, 5.341, -1.888], [0.0, 2.67, -1.888], [-3.777, 5.341, -1.888], [0.0, 6.231, -1.888], [1.259, 1.78, -1.888], [0.0, 9.792, -1.888], [-1.259, 5.341, -1.888], [2.518, 6.231, -1.888], [0.0, 0.0, -0.629], [-1.259, 8.011, -0.629], [0.0, 3.561, -0.629], [3.777, 4.451, -0.629], [-2.518, 3.561, -0.629], [1.259, 4.451, -0.629], [-2.518, 7.121, -0.629], [1.259, 8.011, -0.629], [2.518, 3.561, -0.629], [1.259, 0.89, -0.629], [0.0, 7.121, -0.629], [-1.259, 4.451, -0.629], [1.259, 1.78, 0.629], [0.0, 9.792, 0.629], [1.259, 5.341, 0.629], [0.0, 2.67, 0.629], [-1.259, 5.341, 0.629], [2.518, 6.231, 0.629], [-1.259, 8.902, 0.629], [-2.518, 6.231, 0.629], [-1.259, 1.78, 0.629], [2.518, 2.67, 0.629], [-3.777, 5.341, 0.629], [0.0, 6.231, 0.629], [2.518, 3.561, 1.888], [1.259, 0.89, 1.888], [-2.518, 3.561, 1.888], [1.259, 4.451, 1.888], [0.0, 7.121, 1.888], [-1.259, 4.451, 1.888], [0.0, 0.0, 1.888], [-1.259, 8.011, 1.888], [0.0, 3.561, 1.888], [3.777, 4.451, 1.888], [-2.518, 7.121, 1.888], [1.259, 8.011, 1.888], [-1.259, 1.78, 3.147], [2.518, 2.67, 3.147], [-1.259, 5.341, 3.147], [2.518, 6.231, 3.147], [-3.777, 5.341, 3.147], [0.0, 6.231, 3.147], [1.259, 1.78, 3.147], [0.0, 9.792, 3.147], [1.259, 5.341, 3.147], [0.0, 2.67, 3.147], [-1.259, 8.902, 3.147], [-2.518, 6.231, 3.147], [-3.78, 8.019, 4.4], [-0.005, 3.551, 4.411], [2.522, 7.117, 4.398], [5.033, 3.564, 4.402], [-2.514, 7.133, 4.394], [3.768, 4.452, 4.403], [2.504, 3.569, 4.4], [1.266, 8.008, 4.409], [-1.255, 8.018, 4.414], [-1.25, 4.454, 4.415], [0.002, 7.13, 4.413], [1.24, 4.456, 4.418], [3.771, 5.354, 5.658], [-3.769, 5.356, 5.668], [2.51, 6.221, 5.666], [-1.263, 8.918, 5.673], [1.257, 1.784, 5.669], [0.004, 9.772, 5.665], [-0.004, 2.654, 5.688], [-2.505, 6.227, 5.662], [2.508, 2.643, 5.681], [1.251, 5.357, 5.684], [-1.25, 5.356, 5.688], [0.004, 6.226, 5.73], [2.515, 3.645, 6.815], [-3.781, 7.975, 6.863], [0.01, 7.257, 6.891], [3.77, 4.378, 6.888], [-2.509, 7.147, 6.883], [2.503, 7.11, 6.898], [-0.019, 3.564, 6.91], [0.005, 0.028, 6.917], [-1.286, 4.388, 6.942], [1.276, 7.983, 6.957], [1.257, 4.403, 6.96], [-1.264, 8.01, 6.961], [-2.214, 5.585, 8.403], [2.744, 5.527, 8.494], [-0.064, 9.25, 8.674], [-2.934, 8.254, 8.806], [0.142, 3.981, 9.032], [-0.207, 6.635, 9.901], [2.738, 3.346, 10.315], [-0.2, 1.218, 10.388], [-3.457, 6.52, 11.108], [-1.595, 3.251, 11.234], [1.343, 5.178, 11.362], [-1.458, 8.304, 11.35], [1.092, 7.776, 12.564], [1.092, 2.454, 12.512], [3.908, 3.803, 12.926], [-1.155, 5.602, 12.784], [1.442, 4.971, 13.907], [-3.561, 6.776, 13.84], [-1.428, 8.259, 13.925], [-1.419, 2.958, 13.853], [0.216, 1.406, 15.144], [0.194, 6.733, 15.176], [-2.659, 4.734, 15.159], [2.348, 2.914, 15.184], [-0.05, 9.414, 16.214], [-0.084, 4.082, 16.281], [2.707, 5.458, 16.483], [-2.28, 7.235, 16.627], [0.304, 6.625, 17.75], [0.328, 1.32, 17.643], [2.624, 2.83, 17.736], [-2.569, 4.615, 17.716]]}, "structure_relaxed_in_r2scan": {"lattice_angstrom": [[5.035, 3.561, 0.0], [-5.035, 7.121, 0.0], [0.226, -3.903, 29.46]], "species": ["Ga", "Ga", "Ga", "Ga", "Sc", "Sc", "Sc", "Sc", "Ga", "Ga", "C", "C", "C", "C", "C", "C", "C", "C", "C", "C", "C", "C", "C", "C", "C", "C", "C", "C", "C", "C", "C", "C", "C", "C", "C", "C", "C", "C", "C", "C", "C", "C", "C", "C", "C", "C", "C", "C", "C", "C", "C", "C", "C", "C", "C", "C", "C", "C", "C", "C", "C", "C", "C", "C", "C", "C", "C", "C", "C", "C", "C", "C", "C", "C", "C", "C", "C", "C", "C", "C", "C", "C", "C", "C", "C", "C", "C", "C", "C", "C", "C", "C", "C", "C", "C", "C", "C", "C", "C", "C", "C", "C", "C", "C", "C", "C", "C", "C", "C", "C", "C", "C", "C", "C", "C", "C", "C", "C", "C", "C", "C", "C", "C", "C", "C", "C", "C", "C", "C", "C", "C", "C", "C", "C", "C", "C", "C", "C", "C", "C", "C", "C", "C", "C", "C", "C", "C", "C", "C", "C", "C", "C", "C", "C", "Ga", "Sc", "Sc", "Sc", "Sc", "Ga", "Ga", "Ga", "Ga", "Ga", "Ga", "Ga", "Sc", "Sc", "Sc", "Sc", "Ga", "Ga", "Ga", "Ga", "Ga", "Ga", "Ga", "Ga", "Sc", "Sc", "Sc", "Sc", "Ga", "Ga", "Ga", "Ga"], "cartesian_positions_angstrom": [[-1.503, 7.013, -10.507], [0.793, 3.287, -10.47], [0.887, 8.746, -10.41], [-1.351, 1.775, -10.223], [3.426, 2.745, -9.16], [1.078, 6.096, -9.184], [-2.001, 4.507, -8.623], [-3.929, 7.454, -8.638], [-1.147, 7.362, -8.182], [1.063, 3.705, -8.146], [2.524, 6.215, -6.995], [0.004, 9.78, -6.976], [-3.762, 5.396, -6.935], [-1.255, 8.955, -6.928], [-2.497, 6.195, -6.908], [2.484, 2.632, -6.913], [1.254, 5.398, -6.921], [0.014, 2.581, -6.884], [-0.018, 6.214, -6.888], [1.272, 1.724, -6.857], [-1.231, 5.351, -6.814], [-1.264, 1.884, -6.834], [1.27, 8.015, -5.706], [-2.51, 3.576, -5.689], [3.779, 4.431, -5.712], [0.002, -0.003, -5.692], [2.522, 3.567, -5.689], [0.008, 7.148, -5.673], [-1.244, 4.429, -5.644], [-1.258, 8.022, -5.661], [-2.51, 7.128, -5.646], [1.265, 4.452, -5.671], [-3.769, 7.977, -5.644], [0.011, 3.566, -5.641], [2.518, 6.23, -4.422], [-3.776, 5.342, -4.418], [-0.0, 9.791, -4.418], [2.515, 2.675, -4.412], [-2.511, 6.221, -4.405], [-1.261, 1.785, -4.412], [-1.259, 8.912, -4.406], [-1.254, 5.335, -4.389], [-0.001, 6.239, -4.409], [0.005, 2.659, -4.406], [1.257, 5.35, -4.406], [1.264, 1.768, -4.4], [-2.518, 7.121, -3.147], [1.259, 8.011, -3.147], [2.518, 3.561, -3.147], [-3.777, 8.011, -3.147], [0.0, 3.561, -3.147], [3.777, 4.451, -3.147], [0.0, 7.121, -3.147], [-1.259, 4.451, -3.147], [0.0, 0.0, -3.147], [-1.259, 8.011, -3.147], [-2.518, 3.561, -3.147], [1.259, 4.451, -3.147], [-1.259, 8.902, -1.888], [-2.518, 6.231, -1.888], [3.777, 5.341, -1.888], [2.518, 2.67, -1.888], [1.259, 5.341, -1.888], [0.0, 2.67, -1.888], [-3.777, 5.341, -1.888], [0.0, 6.231, -1.888], [1.259, 1.78, -1.888], [0.0, 9.792, -1.888], [-1.259, 5.341, -1.888], [2.518, 6.231, -1.888], [0.0, 0.0, -0.629], [-1.259, 8.011, -0.629], [0.0, 3.561, -0.629], [3.777, 4.451, -0.629], [-2.518, 3.561, -0.629], [1.259, 4.451, -0.629], [-2.518, 7.121, -0.629], [1.259, 8.011, -0.629], [2.518, 3.561, -0.629], [1.259, 0.89, -0.629], [0.0, 7.121, -0.629], [-1.259, 4.451, -0.629], [1.259, 1.78, 0.629], [0.0, 9.792, 0.629], [1.259, 5.341, 0.629], [0.0, 2.67, 0.629], [-1.259, 5.341, 0.629], [2.518, 6.231, 0.629], [-1.259, 8.902, 0.629], [-2.518, 6.231, 0.629], [-1.259, 1.78, 0.629], [2.518, 2.67, 0.629], [-3.777, 5.341, 0.629], [0.0, 6.231, 0.629], [2.518, 3.561, 1.888], [1.259, 0.89, 1.888], [-2.518, 3.561, 1.888], [1.259, 4.451, 1.888], [0.0, 7.121, 1.888], [-1.259, 4.451, 1.888], [0.0, 0.0, 1.888], [-1.259, 8.011, 1.888], [0.0, 3.561, 1.888], [3.777, 4.451, 1.888], [-2.518, 7.121, 1.888], [1.259, 8.011, 1.888], [-1.259, 1.78, 3.147], [2.518, 2.67, 3.147], [-1.259, 5.341, 3.147], [2.518, 6.231, 3.147], [-3.777, 5.341, 3.147], [0.0, 6.231, 3.147], [1.259, 1.78, 3.147], [0.0, 9.792, 3.147], [1.259, 5.341, 3.147], [0.0, 2.67, 3.147], [-1.259, 8.902, 3.147], [-2.518, 6.231, 3.147], [-3.775, 8.011, 4.395], [-0.004, 3.558, 4.404], [2.516, 7.12, 4.4], [5.036, 3.563, 4.413], [-2.519, 7.119, 4.406], [3.78, 4.449, 4.41], [2.522, 3.573, 4.403], [1.254, 8.007, 4.416], [-1.258, 8.014, 4.412], [-1.254, 4.444, 4.405], [-0.005, 7.136, 4.409], [1.248, 4.452, 4.417], [3.778, 5.356, 5.671], [-3.781, 5.36, 5.673], [2.52, 6.227, 5.653], [-1.261, 8.924, 5.676], [1.266, 1.792, 5.658], [0.0, 9.784, 5.682], [0.001, 2.657, 5.675], [-2.512, 6.216, 5.675], [2.516, 2.646, 5.684], [1.26, 5.361, 5.685], [-1.253, 5.343, 5.674], [0.0, 6.21, 5.71], [2.522, 3.657, 6.793], [-3.773, 7.99, 6.833], [0.009, 7.253, 6.816], [3.771, 4.388, 6.898], [-2.498, 7.139, 6.873], [2.523, 7.105, 6.873], [-0.005, 3.579, 6.863], [0.023, 0.054, 6.938], [-1.27, 4.391, 6.884], [1.278, 7.956, 6.93], [1.259, 4.412, 6.921], [-1.261, 7.993, 6.928], [-2.174, 5.556, 8.38], [2.601, 5.567, 8.49], [-0.081, 9.142, 8.578], [-3.021, 8.076, 8.836], [0.093, 3.92, 8.959], [-0.208, 6.583, 9.9], [2.678, 3.285, 10.21], [-0.298, 1.276, 10.311], [-3.828, 6.485, 11.223], [-1.572, 3.226, 11.29], [1.26, 5.056, 11.352], [-1.24, 8.423, 11.306], [1.142, 7.597, 12.76], [1.164, 2.219, 12.587], [3.73, 3.962, 12.871], [-1.344, 5.741, 12.569], [1.162, 4.864, 13.902], [-3.774, 6.721, 13.873], [-1.415, 8.372, 13.894], [-1.316, 3.111, 13.886], [0.05, 1.391, 15.216], [-0.192, 6.572, 15.212], [-2.457, 4.972, 15.206], [2.351, 3.012, 15.207], [-0.055, 9.318, 16.337], [-0.044, 3.974, 16.51], [2.452, 5.766, 16.395], [-2.578, 7.562, 16.634], [0.059, 6.784, 17.798], [-0.179, 1.204, 17.766], [2.617, 3.159, 17.79], [-2.702, 4.773, 17.763]]}}], "notes_on_the_results": {"notes": ["the search could add or remove atoms at the chemical potentials given, as if from a reservoir, and the interface energy includes what that gained; had the two crystals been their only source, with pure elements left over, the same cells would give 3.93 J/m², or less if those elements reacted in turn"]}, "run_times": ["structure search with the learned potential PET-MAD, 2 runs (100 to 186 atoms): 482 to 1,194 s each on 16 vCPUs (AMD EPYC).", "r²SCAN relaxation in our DFT code, 2 runs (100 to 186 atoms): 110 to 181 s each on 16 vCPUs (AMD EPYC).", "r²SCAN single point in our DFT code (100 atoms): 66 s on 16 vCPUs (AMD EPYC).", "r²SCAN single point in our DFT code (186 atoms): 79 s on 16 vCPUs (AMD EPYC)."]}